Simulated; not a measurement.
{"formula": "CsMnBr3", "space_group": "P6_3/mmc", "property": "Bader charges", "method": {"name": "r²SCAN+U+rVV10 (U = 1.7 eV on Mn), with Bader's analysis of the density", "program": "our DFT code", "known_error": "In our tests on over 100 crystals, our DFT code's and VASP's mean charges of an element differed by 0.01 e in the median, and by about 0.3 e at most, in perchlorates, where our DFT code's match a calculation with all the electrons."}, "notes": ["A Bader charge is not an oxidation state: in a salt it's usually smaller, and in an alloy it also counts how the atoms share the space.", "Our own script averages the atoms' charges, and gives any maximum of the density on a bond between two like atoms of a non-metal or metalloid to those atoms.", "The remaining notes are on the crystal's structure and ground state.", "In our tests on five chlorides and bromides, the gap in r²SCAN with a U was up to 1.5 eV too narrow.", "r²SCAN+U+rVV10 can choose the wrong magnetic order, or give one to a crystal that really has none."], "structure": {"cell": {"a": 7.565, "c": 6.441}, "sites": [["Cs", "2c", "1/3", "2/3", 0.25], ["Mn", "2a", 0, 0, 0], ["Br", "6h", 0.8359, 0.6718, 0.25]], "relaxed_in": "r²SCAN+U+rVV10 (U = 1.7 eV on Mn)", "starting_structure": "a measured one from the Crystallography Open Database"}, "values": {"mean_charges_e": {"Cs": 0.86, "Mn": 1.34, "Br": -0.73}, "mean_basin_volumes_Å3": {"Cs": 38.2, "Mn": 11.9, "Br": 36.5}}, "ground_state": {"method": "r²SCAN+U+rVV10", "program": "our DFT code", "energy_above_hull_meV_per_atom": 0, "magnetic_order": "antiferromagnetic"}, "run_times": {"this_property": ["Our DFT code, r²SCAN+U+rVV10 single point with Bader charges (20 atoms, 64 k-points, spin-polarised): 25 s on 16 vCPUs (AMD EPYC)."]}}